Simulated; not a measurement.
{"property": "capture of carriers at a defect's level", "host": "zircon, ZrSiO₄", "formula": "ZrSiO4", "space_group": "I4_1/amd", "defect": "P on a site of Si", "symbol": "P_Si", "level": "(-2/-3)", "method": "Every value is calculated by DFT, and not measured, in our plane-wave PAW DFT code. Each is under its method's name: the screened hybrid HSE06; DD-r²SCAN, which is r²SCAN with a share of 1/ε∞ = 0.257 of unscreened exact exchange; the middle-range hybrid HISS; or plain r²SCAN, whose gap is too narrow. The cell has 180 sites, on r²SCAN's lattice, with one mean-value k-point and smooth cutoffs centred on 510 eV (HSE06 and HISS) and 540 eV (DD-r²SCAN and r²SCAN). Each charge's start came from a search of many sites, shapes and spins in r²SCAN and HSE06, on an earlier build. HSE06 relaxed those starts. To find two states that a downhill path joins, one charge's structure is then given the other charge and relaxed. Each method relaxed both states at those spins, and followed each along the line through the minima, with closed shells kept unpolarised. Lower electronic states were searched for at both minima's structures, and not at the other points. The points take a looser SCF tolerance than the default, which moved a test's energy by under 0.2 meV. Where the carrier leaves its orbital on the defect, the difference of the two curves is extended as a straight line. Levels have Kumagai and Oba's correction (Phys. Rev. B 89, 195205), and count from that method's own band edges. The ions beyond the cell are added, as a second vibration that a point charge displaces, to the relaxation energies, Huang–Rhys factors, light, barriers and cross-sections. Cross-sections follow Alkauskas, Yan and Van de Walle (Phys. Rev. B 90, 075202), on each method's anharmonic curves. All take HSE06's electron–phonon coupling with the bands within 26 meV of the edge, uncorrected for the cell's charge, and a point charge's Sommerfeld factor at HSE06's harmonic mean mass. That analysis is by our own code. There is no spin–orbit coupling, dispersion term, vibrational entropy or narrowing of the gap by vibrations.", "lab_check": {"result": "This kind missed most of the marks that were set before it was compared with measurements. Only its levels passed. The figures are HSE06's, mostly for Si, Ge and GaN, and no gate oxide or silicon nitride was checked.", "levels": "Passed in HSE06 and DD-r²SCAN, and missed in the other two. 55 of 57 were found, and missed by 0.13 eV on average (10% of the gap), and by up to 0.67. DD-r²SCAN's missed by 0.13, HISS's by 0.18 and r²SCAN's by 0.28. Differences within a host missed by 0.14 eV, which is 90% of their mean size, though those over 0.2 eV had the right sign in 93% of pairs. The only three in oxides (Ga₂O₃ and ZnO) were all about 0.4 eV too shallow (34 to 71% of their depth). HSE06's gaps of GaN and AlN are 8% too narrow, and the other hybrids' 5 to 16% too wide. Oxides' gaps may be further off.", "relaxation_energies": "Missed. 20 were too large by 0.17 eV on average (53% of the measured mean), as an offset and not a factor, and the other hybrids' were larger still. In GaN about 0.07 eV of that comes from how the measured ones are defined. Changes within a host were good to 28%, and those over 0.1 eV had the right sign in 96% of pairs. Ten phonon energies were 37% too low, largely as they leave out the ions beyond the cell.", "light": "Missed. All 16 energies were too low, by 0.45 eV on average (17%; DD-r²SCAN's missed by 12% and HISS's by 11%) and by up to 1.3 in ZnO, though changes over 0.2 eV within a host all had the right sign. Ten widths in GaN were within 11% on average, but their order was unreliable.", "cross_sections": "Missed badly. 30 of 44 got a value. The 16 that release under three times their relaxation energy were off by a median factor of 10, and by up to 10⁵. The other 14 were off by a median factor of about 6,000, and by up to 10¹⁰ or more, nearly all too low, as were all 7 at attractive centres.", "barriers": "Missed. The cross-sections' own had a value for only 11, which missed by 0.02 eV on average, or as much as their size. Of the 16 classical barriers on the curves, 8 were under 0.1 eV, and the rest were 0.12 to 2.3 eV. So a high barrier or a small cross-section here doesn't show that the real capture is slow."}, "known_error": "A random sample, of 69 levels of 25 defects, was repeated in HSE06 in a cell about twice as large, at one k-point. In gaps over 2 eV the levels moved by 0.3% of the gap on average, the relaxation energies by 1.5% of their mean and the barriers by 5% of theirs. In narrower gaps those were 1.3%, 7% and 27%, the last mostly in a few cases. Cross-sections typically moved under twofold, but at worst by over 10⁵ (in Ge). By the later, fuller set of those repeats, about one in nine distances between the minima, and one in seven Huang–Rhys factors, moved by 10% or more. Searching 26 crossings in all coordinates changed their barriers by about 20% of their mean, and lowered 5 by over 0.1 eV. In a small cell, VASP's HSE06 repeated 172 sums of the two relaxation energies to 0.3% of their mean in the wider gaps, and to 0.5% in the narrower. In one more it ended in another electronic state, and was 55% higher. A barrier that rests on an extended curve is rough. Searching 61 defects again, with three times the random moves, found a lower state at 7 of their 183 stable charges (4%).", "definitions": "Q is the mass-weighted distance along the straight line from the higher charge's minimum (x = 0) to the lower's (x = 1). A charge's relaxation energy is its energy at the other's structure above its own minimum. Its phonon energy is from the cell's curvature along Q about that minimum, and its Huang–Rhys factor counts the phonons in its relaxation. A barrier on the curves is the least classical energy at which the two states meet, with the carrier at its band's edge. Tunnelling or a crossing off the line can make a real activation energy far lower, and a repulsive centre's field adds to it. Marcus's is (released − λ)²/4λ, for the mean relaxation energy λ, where the two are within twofold. A capture is inverted if it releases more than the final charge's relaxation energy. Light's energies are vertical ones, between the level and that band's edge. They're given where they lie in the gap and both charges keep the carrier on the defect, and don't show that it glows. A width is at half height, for a Gaussian. It takes one vibration along the line for all those in the cell, and so is narrower than they would give wherever soft and stiff ones both take part. A cross-section is for direct capture by many phonons alone, into one final structure, and is the coefficient over √(3kT/m), with the density-of-states mass. It leaves out capture through excited or hydrogen-like states, other vibrations, Auger capture and light, so a real one can be far larger. The carrier is taken to be in its band, though many oxides trap holes by themselves. A host's atom between the sites, with an empty site beside it, has sometimes just swung aside by about 1 Å, with its bonds whole. A small v is a vacancy.", "notes_with_values_in_HSE06_unless_they_name_another_method": ["Some of these results are doubtful; see the notes after them."], "band_gap_eV": {"HSE06": 6.46, "DD-r²SCAN": 7.68, "HISS": 7.42, "r²SCAN": 5.24}, "level_above_valence_band_eV": {"HSE06": 4.96, "DD-r²SCAN": 5.76, "HISS": 5.72, "r²SCAN": 4.2}, "distance_between_the_minima_u½Å": {"HSE06": 3.49, "DD-r²SCAN": 3.58, "HISS": 3.7, "r²SCAN": 3.57}, "longest_move_of_an_atom_Å": {"HSE06": 0.42, "DD-r²SCAN": 0.42, "HISS": 0.44, "r²SCAN": 0.44}, "part_of_each_relaxation_energy_from_ions_beyond_the_cell_eV": 0.29, "states": [{"charge": -2, "net_spin_μB": 1, "structure_in_HSE06": "One P lies between the sites, with 2 O at 1.57 Å and 1 Si at 2.44 Å. A 4-fold site of Si is empty, 1.49 Å from the P.", "relaxation_energy_eV": {"HSE06": 1.42, "DD-r²SCAN": 1.5, "HISS": 1.58, "r²SCAN": 1.34}, "phonon_energy_meV": {"HSE06": 26, "DD-r²SCAN": 26, "HISS": 26, "r²SCAN": 24}, "Huang_Rhys_factor": {"HSE06": 47.0, "DD-r²SCAN": 50.0, "HISS": 53.0, "r²SCAN": 47.0}}, {"charge": -3, "net_spin_μB": 0, "structure_in_HSE06": "One P lies between the sites, with 2 O at 1.60 to 1.61 Å and 1 Si at 2.27 Å. A 4-fold site of Si is empty, 1.89 Å from the P.", "relaxation_energy_eV": {"HSE06": 1.59, "DD-r²SCAN": 1.69, "HISS": 1.8, "r²SCAN": 1.47}, "phonon_energy_meV": {"HSE06": 37, "DD-r²SCAN": 37, "HISS": 38, "r²SCAN": 36}, "Huang_Rhys_factor": {"HSE06": 38.0, "DD-r²SCAN": 41.0, "HISS": 43.0, "r²SCAN": 36.0}}], "electron_capture": {"reaction": "P_Si(-2) + e⁻ → P_Si(-3)", "centre": "repulsive", "energy_released_eV": {"HSE06": 1.5, "DD-r²SCAN": 1.92, "HISS": 1.7, "r²SCAN": 1.03}, "barrier_on_the_curves_eV": {"HSE06": 0.0, "DD-r²SCAN": 0.01, "HISS": 0.0, "r²SCAN": 0.04}, "Marcus's_barrier_eV": {"HSE06": 0.0, "DD-r²SCAN": 0.02, "HISS": 0.0, "r²SCAN": 0.02}, "emitted_light_eV": {"DD-r²SCAN": 0.22}, "absorbed_light_that_frees_the_carrier_eV": {"HSE06": 2.92, "DD-r²SCAN": 3.42, "HISS": 3.28, "r²SCAN": 2.38}, "doubts_on_the_cross_section": "A point charge overstates the repulsion of so heavy or weakly screened a carrier.", "direct_multiphonon_cross_section_at_300_K_cm²": {"HSE06": 4.6e-22, "DD-r²SCAN": 4.4e-22, "HISS": 4.8e-22, "r²SCAN": 1.2e-22}, "its_range_among_the_hybrids_in_decades": 0.0, "in_HSE06": {"coupling_eV_per_u½Å": 0.014, "coupling_taken_at": "P_Si(-3)", "Sommerfeld_factor_at_300_K": 4.7e-08, "coefficient_at_300_K_cm³_per_s": 2.6e-15, "cross_section_cm²": {"150 K": 3.6e-24, "450 K": 4.3e-21}, "its_activation_energy_near_300_K_eV": 0.16}}, "hole_capture": {"reaction": "P_Si(-3) + h⁺ → P_Si(-2)", "centre": "attractive", "energy_released_eV": {"HSE06": 4.96, "DD-r²SCAN": 5.76, "HISS": 5.72, "r²SCAN": 4.2}, "barrier_rests_on_an_extended_curve_in": "HSE06, DD-r²SCAN and HISS", "barrier_on_the_curves_eV": {"HSE06": "over 2.5", "DD-r²SCAN": "over 2.5", "HISS": "over 2.5", "r²SCAN": "not found, as too few points count"}, "Marcus's_barrier_eV": {"HSE06": 1.97, "DD-r²SCAN": "over 2.5", "HISS": 2.4, "r²SCAN": 1.39}, "emitted_light_eV": {"HSE06": 3.54, "DD-r²SCAN": 4.26, "HISS": 4.14, "r²SCAN": 2.86}, "its_width_at_0_K_eV": {"HSE06": 0.56, "DD-r²SCAN": 0.57, "HISS": 0.58, "r²SCAN": 0.54}, "absorbed_light_that_frees_the_carrier_eV": {"DD-r²SCAN": 7.46}, "doubts_on_the_cross_section": "In HSE06 the capture releases over three times its relaxation energy, where one vibration gives far too little, and other routes usually take over. An attractive centre often captures much faster through its hydrogen-like states.", "direct_multiphonon_cross_section_at_300_K_cm²": {"HSE06": "under 1e-24", "DD-r²SCAN": "under 1e-24", "HISS": "under 1e-24"}, "in_HSE06": {"coupling_eV_per_u½Å": 0.027, "coupling_taken_at": "P_Si(-2)", "Sommerfeld_factor_at_300_K": 59.0}}, "agreement_between_methods": {"the_level_lies": {"in the gap's upper half": "HSE06, DD-r²SCAN, HISS and r²SCAN"}, "the_lower_barrier_on_the_curves_is": {"the electron's": "HSE06, DD-r²SCAN and HISS"}, "the_electron's_capture_is": {"not inverted": "HSE06, HISS and r²SCAN", "inverted": "DD-r²SCAN"}, "the_hole's_capture_is": {"inverted": "HSE06, DD-r²SCAN, HISS and r²SCAN"}, "range_of_λ_among_the_hybrids_as_percent_of_its_mean": 11}, "atoms_in_HSE06": {"orbital_that_takes_the_carrier": "By Löwdin's projections at x = 0.5 and one k-point, which can make like atoms differ, it has 42% on P1 (mostly p), 19% on Zr3 (mostly d) and 6% on O1 (mostly p), and 1% on the half of the atoms that is furthest from the defect.", "bonds_and_near_distances_that_change_most_Å_from_-2_to_-3": ["Si1–P1 2.441 → 2.267", "Zr3–O10 2.196 → 2.292", "Zr3–O9 2.167 → 2.255", "Zr2–O1 2.219 → 2.143", "Zr1–O11 2.396 → 2.467", "Zr3–O8 2.296 → 2.356"], "columns": "atom | place at x = 0, in Å from the defect's middle | move to x = 1, in Å | moments at x = 0 and 1, in μB | Bader charges likewise", "nearest_atoms": ["P1 | 0.38 -0.62 0.16 | 0.31 -0.28 -0.01 | 0.44 0.00 | 1.64 1.10", "O1 | -0.26 -0.64 -1.27 | 0.10 -0.13 0.06 | 0.08 0.00 | -1.49 -1.48", "O2 | 0.89 0.70 0.84 | 0.06 -0.20 0.03 | 0.06 0.00 | -1.49 -1.48", "O3 | -1.62 0.52 1.14 | -0.02 0.05 0.00 | 0.02 0.00 | -1.23 -1.21", "O4 | -0.38 1.91 -1.44 | 0.02 -0.03 0.03 | 0.00 0.00 | -1.21 -1.21", "Si1 | -0.34 -2.66 1.30 | 0.00 0.07 -0.04 | 0.04 0.00 | 3.25 3.20", "O5 | 0.83 -3.17 0.24 | -0.06 -0.13 -0.07 | 0.01 0.00 | -1.52 -1.47", "O6 | -0.35 -1.55 2.54 | -0.13 0.01 0.03 | 0.02 0.00 | -1.51 -1.49", "O7 | 3.11 -0.55 -0.58 | 0.20 0.06 -0.01 | 0.06 0.00 | -1.54 -1.54", "Zr1 | -0.36 0.72 -3.04 | 0.03 -0.04 0.07 | 0.01 0.00 | 2.79 2.79", "Zr2 | -0.41 -2.81 -1.72 | -0.02 -0.03 -0.01 | 0.02 0.00 | 2.78 2.76", "Zr3 | 2.86 -2.68 -0.16 | -0.09 0.09 -0.02 | 0.10 0.00 | 2.76 2.62", "O8 | 2.98 -3.92 1.77 | -0.03 0.01 0.00 | 0.00 0.00 | -1.53 -1.54", "O9 | 2.96 -4.80 -0.58 | -0.01 0.00 0.00 | 0.00 0.00 | -1.53 -1.54", "O10 | 5.01 -2.69 0.27 | 0.01 0.01 -0.01 | 0.00 0.00 | -1.53 -1.54", "O11 | -1.61 0.63 -5.09 | 0.00 -0.01 0.00 | 0.00 0.00 | -1.54 -1.54"]}, "curves_in_HSE06": {"columns": "x | Q in u½Å | the cell's energy in eV above its own minimum, of P_Si(-2) | of P_Si(-3). Brackets mark a point that the curve leaves out, as one charge's electrons are changing their state there or before it, and a dash one that wasn't obtained.", "points": ["-2.08 | -7.24 | 2.707 | –", "-1.36 | -4.75 | 1.144 | –", "-0.82 | -2.87 | 0.564 | (2.790)", "-0.37 | -1.30 | 0.126 | 2.050", "0.00 | 0.00 | 0.000 | 1.301", "0.25 | 0.87 | 0.061 | 0.818", "0.50 | 1.74 | 0.257 | 0.404", "0.75 | 2.62 | 0.605 | 0.112", "1.00 | 3.49 | 1.130 | 0.000", "1.29 | 4.49 | 1.987 | 0.185", "1.51 | 5.25 | 2.871 | 0.634", "1.73 | 6.02 | 4.025 | 1.437", "1.94 | 6.76 | (5.496) | 2.644"]}, "host_crystal": {"primitive_cell_Å": ["3.3114 3.3114 2.9940", "-3.3114 -3.3114 2.9940", "3.3114 -3.3114 -2.9940"], "supercell_matrix": [[-3, -2, -2], [2, 0, -1], [0, -1, 2]], "nearest_image_Å": 13.8, "means_over_directions_in_r²SCAN": {"optical_permittivity": 3.89, "static_permittivity": 12.4, "mean_longitudinal_optical_phonon_meV": 97}, "masses_of_one_band_and_valley_in_HSE06": {"electron": {"density_of_states": 4.3, "harmonic_mean": 3.1}, "hole": {"density_of_states": 3.8, "harmonic_mean": 2.2}}}, "notes_on_the_results": {"notes_with_values_in_HSE06_unless_they_name_another_method": ["This P_Si(-2) lies 0.46 eV above the lowest that was found at that charge, and so is metastable. The level between the two charges' lowest states is at 5.42 eV from the valence band's edge.", "In P_Si(-2), P has left its site.", "P_Si(-2) is never the lowest charge (a negative U), by at least 0.81 eV: -1 and -3 are equal at 6.23 eV from the valence band's edge.", "In P_Si(-3), P has left its site."]}, "run_times": ["HSE06 relaxation and search for lower electronic states in our DFT code, 4 runs (180 atoms): 27 to 34 s each on one H100.", "HSE06 in our DFT code: both charges' relaxations, the points of both curves, and the searches for lower electronic states (180 atoms): 217 s on one H100.", "HSE06 relaxation of the perfect supercell, and band edges in the primitive cell, in our DFT code (180 atoms): 14 s on one H100.", "HSE06 electron–phonon couplings with the band edges in our DFT code (180 atoms): 219 s on one H100.", "DD-r²SCAN in our DFT code: both charges' relaxations, the points of both curves, and the searches for lower electronic states (180 atoms): 322 s on one H100.", "DD-r²SCAN relaxation of the perfect supercell, and band edges in the primitive cell, in our DFT code (180 atoms): 16 s on one H100.", "HISS in our DFT code: both charges' relaxations, the points of both curves, and the searches for lower electronic states (180 atoms): 281 s on one H100.", "HISS relaxation of the perfect supercell, and band edges in the primitive cell, in our DFT code (180 atoms): 27 s on one H100.", "r²SCAN in our DFT code: both charges' relaxations, the points of both curves, and the searches for lower electronic states (180 atoms): 1,453 s on 32 vCPUs (AMD EPYC 9755).", "r²SCAN relaxation of the perfect supercell, and band edges in the primitive cell, in our DFT code (180 atoms): 18 s on 32 vCPUs (AMD EPYC)."]}